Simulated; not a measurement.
{"formula": "Ga7AlAs8", "space_group": "F-43m", "property": "point defect", "of": {"defect": "As on Al's site"}, "method": {"name": "DD-RSH-CAM supercell at one k-point, with the atoms relaxed from where r²SCAN left them after a search in PBEsol, and corrected for its size, with r²SCAN's changes of energy in a larger supercell of 128 atoms", "program": "VASP 6.6.1, with our DFT code for the band gap and the permittivities, and pydefect 0.10.1 for the correction", "known_error": "This sort of defect wasn't checked systematically, but donors' levels deeper than 0.1 eV were 0.4 eV from measured ones on average, and anion vacancies' 0.2 eV; those tests had no larger supercell and no relaxation in the hybrid."}, "notes": ["Charges from +2 to 0 were calculated, in a supercell of 64 atoms whose images lie 11.3 Å apart. There, at one mean-value k-point, away from Γ, VASP relaxed seven defect structures with PBEsol, and then, with r²SCAN, the best at each charge that the defect held. A relaxation stops, often at its first step in the second functional, once it is predicted to gain under 4 meV more in the first or 8 meV in the second, and that gain is counted. One that runs out of steps may have up to 50 meV left. The size correction (after Kumagai and Oba) uses a static permittivity of 13.1.", "VASP then relaxed the perfect cell and three of the defect's structures in DD-RSH-CAM, on the same lattice. The perfect cell's atoms moved by up to 0.01 Å, which gained 0.01 eV, and the defect's structures were given the same moves beforehand. The valence-band top is the perfect cell's highest level, moved by r²SCAN's step from its k-point to the true top, and the gap of 1.6 eV is DD-RSH-CAM's by our DFT code. DD-RSH-CAM's share of exact exchange falls from 100% at short range to 9% at long range, which is the inverse of the crystal's electronic permittivity, and is half way between at 0.4 Å.", "Only the nearest neighbours are listed, so longer bonds may be left out."], "caution": "Some of these results are doubtful; see the notes after them.", "values": {"host_band_gap_eV": 1.64, "stable_charges": [2, 1, 0], "further_charges_may_be_stable": true, "transition_levels": [{"charges": "+2/+1", "above_valence_band_eV": 0.55, "below_conduction_band_eV": 1.09}, {"charges": "+1/0", "above_valence_band_eV": 0.97, "below_conduction_band_eV": 0.67}], "capture_of_a_carrier": {"charge_before": 0, "captures": "hole", "zero_phonon_line_eV": 0.97, "relaxation_energy_eV": 0.14, "mean_phonon_energy_meV": 26, "huang_rhys_factor": 5.6, "classical_barrier_to_nonradiative_capture_eV": 1.19, "emission_peak_if_radiative_eV": 0.83, "emission_width_at_300_K_eV": 0.21}}, "structure": {"cell": {"a": 11.337}, "sites": [["Ga", "4a", 0, 0, 0], ["Ga", "24g", 0.0002, 0.25, 0.25], ["Al", "4b", 0.5, 0.5, 0.5], ["As", "16e", 0.3751, 0.3751, 0.3751], ["As", "16e", 0.875, 0.875, 0.875]], "relaxed_in": "r²SCAN", "starting_structure": "an ordered model of a disordered alloy, made by putting other elements into a structure from the Materials Project or the Crystallography Open Database and relaxing it with the learned potential PET-OMat"}, "ground_state": {"method": "r²SCAN", "program": "our DFT code", "energy_above_hull_meV_per_atom": 1, "magnetic_order": "none"}, "notes_on_the_results": {"notes": ["With r²SCAN, VASP also relaxed the states that are stable or nearly so in a larger supercell, of 128 atoms whose images lie 16.0 Å apart, and corrected them likewise. That changed their energies by +0.03 eV at +2, +0.02 eV at +1 and +0.09 eV at 0. DD-RSH-CAM wasn't run in that cell, and its energies at those charges are given the same changes.", "As the Fermi level rises through the gap, the defect's charge goes from +2 to +1, then 0. (+2/+1) lies 0.55 eV above the valence-band top and 1.09 eV below the conduction-band bottom. (+1/0) lies 0.97 eV above the valence-band top and 0.67 eV below the conduction-band bottom. No negative state was found to be stable in the gap.", "Counting from the valence-band top, the study from r²SCAN's energies, in HSE06's gap of 1.5 eV, has (+2/+1) at 0.37 eV; (+1/0) at 0.83 eV. That puts (+2/+1) 1.09 eV and (+1/0) 0.63 eV below HSE06's conduction-band bottom.", "At a charge of +2, it has 4 As at 2.46 Å, where Al had 4 As at 2.44 Å. At a charge of +1, with one unpaired electron and 75% of the atoms' spin on five As, it has 4 As at 2.52 Å, where Al had 4 As at 2.44 Å. At a charge of 0, it has 4 As at 2.51 to 2.56 Å, where Al had 4 As at 2.44 Å.", "The defect's own relaxation in DD-RSH-CAM gained 0.01 eV at +2, 0.00 eV at +1 and 0.01 eV at 0.", "At a charge of 0 the defect can capture a hole from the valence-band top, which frees 0.97 eV. The atoms then move, by 2.2 amu^½ Å in mass-weighted distance, and give 0.14 eV to phonons, so the emission peaks at 0.83 eV. By the forces that set off that motion, the phonons' mean energy is 26 meV, and so the Huang–Rhys factor is 5.6. That makes the band 0.14 eV wide at half its height in the cold, and 0.21 eV at 300 K. The two states' parabolas cross 1.2 eV up, which is the classical barrier to capture without light. Any error in DD-RSH-CAM's gap passes into these energies. Stiff modes rule the phonons' mean energy, so the Huang–Rhys factor is a lower bound. This hybrid's light wasn't checked against measurement.", "No run was made at a negative charge, since the search stops where PBEsol shows no level of the defect's own for more electrons, so such a state isn't ruled out.", "The remaining notes are on the crystal's structure and ground state.", "At its size, the gap in r²SCAN is typically 20 to 40% too narrow, by our tests, and can be under half the real one."]}, "run_times": {"this_property": ["Our DFT code, r²SCAN DFPT permittivity and Born charges with their ground state (16 atoms, 4×4×4 k-mesh, 7×7×7 k-mesh for the density and further k-points of its own for the field's response): 45 s on 16 vCPUs (AMD EPYC).", "Our DFT code, RPA@r²SCAN dielectric matrix at one q-point with its ground state (16 atoms, 1 k-point, 1,520 empty bands, 150 eV screening cutoff): 27 s on 16 vCPUs (AMD EPYC).", "Our DFT code, DD-RSH-CAM single point (16 atoms, 4×4×4 k-mesh): 66 s on 16 vCPUs (AMD EPYC).", "Our DFT code, r²SCAN single point (16 atoms, 3×3×3 k-mesh): 10 s on 4 vCPUs (AMD EPYC).", "Our DFT code, HSE06 single point (16 atoms, 4×4×4 k-mesh): 46 s on 16 vCPUs (AMD EPYC).", "Our DFT code, r²SCAN single point with band energies (16 atoms, 4×4×4 k-mesh, bands at 4 k-points): 15 s on 4 vCPUs (AMD EPYC).", "Our DFT code, r²SCAN DFPT Γ-point phonons, permittivity and Born charges with their ground state (16 atoms, 4×4×4 k-mesh, 7×7×7 k-mesh for the density and further k-points of its own for the field's response): 89 s on 16 vCPUs (AMD EPYC).", "pydefect, finite-size charge corrections, 11 runs: 2 to 3 s each on 4 vCPUs, summing to 26 s.", "Its runs, timed or not, include those on the perfect crystal, and the semilocal search for the defect's structures."]}}